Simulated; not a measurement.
{"formula": "TaVMn2Fe2Ge2", "space_group": "P-4m2", "property": "magnetic ordering temperature, exchange couplings and magnons", "method": {"name": "r²SCAN linear response, with a classical Monte Carlo", "program": "The DFT code and UppASD 6.0.2"}, "notes": ["These values belong to the calculated collinear order, which may well not be the real one, and another order would have others.", "The spins are turned slightly, with all the electrons free to relax, and the energy is mapped on E = −Σ J e·e over pairs of unit vectors, so a positive J favours parallel spins.", "The model leaves out anisotropy, which can hold a collinear order against a small gain.", "The Curie–Weiss temperature is much rougher than an ordering temperature, and can have the wrong sign where couplings compete.", "A coupling's neighbours are the number of such pairs that an atom of its first site has, on average.", "The values leave out spin–orbit coupling.", "The remaining notes are on the crystal's structure and ground state.", "r²SCAN puts the magnetic metals Cr, Fe and Co too low in energy beside many of their compounds, so one that has been made can seem unstable, most of all where that element is among its competing phases.", "r²SCAN can give a metal moments that are too large, or that the real one lacks, and can choose the wrong order."], "caution": "Some of these results are doubtful; see the notes after them.", "structure": {"cell": {"a": 3.78, "c": 7.684}, "sites": [["Ta", "1a", 0, 0, 0], ["V", "1c", 0.5, 0.5, 0.5], ["Mn", "2g", 0, 0.5, 0.2602], ["Fe", "2g", 0, 0.5, 0.7416], ["Ge", "1b", 0.5, 0.5, 0], ["Ge", "1d", 0, 0, 0.5]], "relaxed_in": "r²SCAN", "starting_structure": "a calculated one from the Open Quantum Materials Database"}, "values": {"curie_temperature_K": null, "mean_field_temperature_K": 1230, "curie_weiss_temperature_K": -446, "model_keeps_the_order": false, "magnon_bandwidth_meV": null, "mean_spins_with_what_they_induce_μB": {"V": 1.77, "Mn": 2.88, "Fe": 2.2}, "chief_couplings": [{"pair": "V–Mn", "distance_Å": 2.64, "neighbours": 4, "spins": "opposed", "J_meV": -87.0}, {"pair": "V–Fe", "distance_Å": 2.65, "neighbours": 4, "spins": "opposed", "J_meV": -40.9}, {"pair": "Mn–Fe", "distance_Å": 2.67, "neighbours": 4, "spins": "parallel", "J_meV": 14.4}, {"pair": "Mn–Fe", "distance_Å": 3.7, "neighbours": 1, "spins": "parallel", "J_meV": -28.5}, {"pair": "Mn–Fe", "distance_Å": 3.98, "neighbours": 1, "spins": "parallel", "J_meV": -27.8}, {"pair": "Mn–Fe", "distance_Å": 5.49, "neighbours": 2, "spins": "parallel", "J_meV": 21.2}, {"pair": "Mn–Fe", "distance_Å": 5.49, "neighbours": 2, "spins": "parallel", "J_meV": 4.9}, {"pair": "V–V", "distance_Å": 3.78, "neighbours": 4, "spins": "parallel", "J_meV": 4.1}, {"pair": "Mn–Mn", "distance_Å": 3.78, "neighbours": 4, "spins": "parallel", "J_meV": 35.9}, {"pair": "Mn–Mn", "distance_Å": 4.55, "neighbours": 4, "spins": "parallel", "J_meV": -20.8}, {"pair": "Fe–Fe", "distance_Å": 3.78, "neighbours": 4, "spins": "parallel", "J_meV": 19.4}]}, "ground_state": {"method": "r²SCAN", "program": "dft", "energy_above_hull_meV_per_atom": 141, "magnetic_order": "ferrimagnetic", "kind_of_order_is_decided_in_this_method": false}, "notes_on_the_results": {"notes": ["In this calculation it is a metal. The moment on Ta (0.57 μB) counts as induced, and not as a spin. Induced moments are by Hirshfeld's partitioning.", "All of one atom's couplings add up to: V +525, Mn +259, Fe +181 meV. In such a sum each counts as positive where it favours this order. The model fades them out between 12 and 24 Å, and each sum is of the faded ones, though the chief couplings are given whole. In the model, parallel spins lie 224 meV per spin above this order, with the structure held.", "Cooled in UppASD, the model ends in a spiral or canted state, 0.18 meV per spin below this order. That gain is 0.1% of the cooled state's energy. In that state the Mn–Fe pairs at 5.49 Å that are parallel in this order have a mean cosine of +0.70, and the Mn–Fe pairs at 6.67 Å that are parallel in this order have a mean cosine of +0.70.", "In a classical Monte Carlo (UppASD) the cooled state orders at 675 K, against 1230 K in mean field. Since that state isn't the collinear order that was calculated, only the mean-field figure, which is nearly the same for both, is given as a value. In a ferrimagnet the Curie–Weiss temperature describes only the susceptibility far above the transition, and says little about the transition itself.", "The response is on a k-mesh of 1,183 points, with a smearing of 0.1 eV.", "A metal's distant couplings converge slowly. In our test on 142 metals of up to 16 atoms, by the force theorem, a k-mesh 1.5 times as fine, with the couplings faded out by 36 Å, changed the mean-field temperature by a median 1%. It changed those stiffnesses and magnon speeds that we would give as values by a median 3%, and one in ten by over 14%, and it reversed the order's stability against small turns in 9 of the metals.", "The remaining notes are on the crystal's structure and ground state.", "The crystal's relaxation moved far from the starting structure.", "The magnetic order is undecided, since the lowest states are too close to rank with confidence."]}, "run_times": {"this_property": ["r²SCAN single point (8 atoms, 128 k-points, spin-polarised, light settings): 9 s on 4 vCPUs (AMD EPYC).", "r²SCAN single point with exchange couplings (8 atoms, 1,183 k-points, spin-polarised): 24 min on 16 vCPUs (Intel Xeon).", "UppASD, classical Heisenberg Monte Carlo temperature scan with the model's ground state and spin waves (5 spins and 6,519 couplings per cell, supercells of some thousands of spins): 51 min on 4 vCPUs (AMD EPYC).", "Together these used 10 vCPU-hours."]}}